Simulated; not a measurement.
{"material": "amorphous Si₁O₀.₄₄N₁.₀₄ on Si₃Ge", "family": "amorphous insulators on silicon, germanium and other cubic channels", "design": {"channel": "Si3Ge", "host": "Si", "guest": null, "share": 0.1, "nitrogen": 0.7}, "what": "one periodic stack of amorphous Si₁O₀.₄₄N₁.₀₄ and Si₃Ge(001), with two interfaces", "formula": "Ge24N70O31Si124", "method": "A stack is periodic, with two abrupt interfaces on Si₃Ge(001), and has no native oxide, interlayer, hydrogen or fixed charge. The insulator has just enough extra anions to take the electrons of the faces' cut bonds. The channel is an unstrained, ordered cell of eight atoms, and not a random alloy. The insulator was melted and quenched between the faces by the learned potential PET-MAD, with every mass set to 25 u, under restraints that keep the channel whole, its back bonds free of anions, the anions apart and the film unpolarised. Then r²SCAN relaxed it for up to about eight steps at one k-point, with the channel's inner planes held, and lined up the two sides by the potentials at their atoms. The insulator's edges are medians over 5 cells of the glass alone, which PET-MAD quenched and r²SCAN relaxed. They are from PBE0 with 1/ε∞ of exact exchange, in one snapshot of PET-MAD's zero-point and 300 K vibrations. The channel's edges are HSE06's at r²SCAN's lattice, with the valence edge raised as spin–orbit coupling raises r²SCAN's. The code is our DFT code, but for the channel's lattice and spin–orbit shift and the glass's ε∞, which are VASP's.", "check_against_measurements": {"summary": "This method failed its check, against internal photoemission from one group on 12 channels and photoemission from seven groups on silicon. Between channels, a change in the insulator's conduction edge over the channel's valence edge was 0.68 eV off (root mean square), where 0.5 was allowed and predicting no change gives 0.70. A change of insulator was 0.69 eV off for electrons, against 0.64, and 0.87 for holes, against 0.92. Without silica, both were about twice as far off as predicting no change. Against internal photoemission, the conduction edges of insulators other than silica lay 0.5 eV too low on silicon, on average, and 0.5 eV too high on germanium. Barriers for holes were 0.7 eV too high on average, and Al₂O₃'s and HfO₂'s on silicon 0.9 to 2.3 eV too high. Nine of the alloy channels weren't compared, SiGe among them. The channel's gap, which the barrier for electrons subtracts, is unchecked, as are the density, the permittivity and the bonds.", "properties": {}}, "caveats": ["The potential feels no long-range field, and it sets where the ions near the interface end up, and so the interface's dipole. Melting eight pairs again in r²SCAN moved their mean barriers by up to 0.7 eV, and the standard errors leave that out.", "A stack has a gap if r²SCAN gives it over 0.3 eV at its one k-point. The others are averaged in, and the mean is unsound if they are the majority.", "By our own rule, a cell is partly crystallised if its cations' strongest Bragg peak is over half a perfect crystal's. Glassy ones have 0.15 to 0.4 of it, and some lie between.", "The hybrid's gaps of these glasses can miss those of real films by about 2 eV either way. Silica's is 9.9 eV against a measured 8.9 (Afanas'ev and Stesmans, 2000)."], "against_photoemission": "This very pair wasn't compared. In the check's Si₀.₅₇Hf₀.₄₃O₁.₂₆N₀.₄₉ on Si, the insulator's conduction edge over the channel's valence edge is 0.38 eV above one group's measured value, and the barrier for holes is 0.60 eV above one group's measured value. Nitrogen moves the valence edge, and this design may miss by another amount.", "this_stack": {"electron_barrier_ev": 2.727, "hole_barrier_ev": 2.146, "r2scan_gap_at_one_k_point_ev": 0.387}, "mean_of_all_stacks": {"electron_barrier_ev": null, "hole_barrier_ev": null, "percent_with_a_gap": 30.0}, "partly_crystallised": false, "strongest_bragg_peak_of_the_cations": 0.214, "mean_atom_of_the_channel_faces": {"bonds_to_insulator_anions": 1.875, "bonds_to_insulator_cations": 0.188, "bonds_along_the_face": 0.125, "share_with_under_four_bonds": 0.125}, "largest_force_left_ev_angstrom": 0.04, "quench_ps": 13.8, "structure_from_learned_potential": {"lattice_angstrom": [[10.99, 0.0, 0.0], [0.0, 10.99, 0.0], [0.0, 0.0, 32.033]], "sites_fractional": [["Si", 0.0471, 0.0227, 0.4242], ["Si", 0.2634, 0.2227, 0.436], ["Si", 0.9797, 0.4827, 0.4293], ["Si", 0.3208, 0.7572, 0.4366], ["Si", 0.5008, 0.9695, 0.4244], ["Si", 0.807, 0.2708, 0.4285], ["Si", 0.5385, 0.544, 0.4432], ["Si", 0.7501, 0.7353, 0.4283], ["Ge", 0.1407, 0.3723, 0.3926], ["Si", 0.3927, 0.1269, 0.3876], ["Ge", 0.1381, 0.8503, 0.3922], ["Si", 0.3998, 0.6171, 0.3884], ["Ge", 0.6369, 0.3818, 0.3978], ["Si", 0.8991, 0.1297, 0.384], ["Ge", 0.6459, 0.8712, 0.3822], ["Si", 0.8706, 0.6124, 0.3845], ["Si", 0.0128, 0.2631, 0.3429], ["Ge", 0.2539, 0.9984, 0.3457], ["Si", 0.9991, 0.7453, 0.3453], ["Ge", 0.2566, 0.5029, 0.346], ["Si", 0.5093, 0.2575, 0.3468], ["Ge", 0.7618, 0.01, 0.342], ["Si", 0.5055, 0.7498, 0.3425], ["Ge", 0.7443, 0.4956, 0.3423], ["Si", 0.1236, 0.1264, 0.3002], ["Si", 0.3764, 0.3736, 0.3002], ["Si", 0.1236, 0.6264, 0.3002], ["Si", 0.3764, 0.8736, 0.3002], ["Si", 0.6236, 0.1264, 0.3002], ["Si", 0.8764, 0.3736, 0.3002], ["Si", 0.6236, 0.6264, 0.3002], ["Si", 0.8764, 0.8736, 0.3002], ["Si", 0.9986, 0.0014, 0.2583], ["Si", 0.2514, 0.2486, 0.2583], ["Si", 0.9986, 0.5014, 0.2583], ["Si", 0.2514, 0.7486, 0.2583], ["Si", 0.4986, 0.0014, 0.2583], ["Si", 0.7514, 0.2486, 0.2583], ["Si", 0.4986, 0.5014, 0.2583], ["Si", 0.7514, 0.7486, 0.2583], ["Ge", 0.1236, 0.3736, 0.2154], ["Si", 0.3764, 0.1264, 0.2154], ["Ge", 0.1236, 0.8736, 0.2154], ["Si", 0.3764, 0.6264, 0.2154], ["Ge", 0.6236, 0.3736, 0.2154], ["Si", 0.8764, 0.1264, 0.2154], ["Ge", 0.6236, 0.8736, 0.2154], ["Si", 0.8764, 0.6264, 0.2154], ["Si", 0.9986, 0.2486, 0.1715], ["Ge", 0.2514, 0.0014, 0.1715], ["Si", 0.9986, 0.7486, 0.1715], ["Ge", 0.2514, 0.5014, 0.1715], ["Si", 0.4986, 0.2486, 0.1715], ["Ge", 0.7514, 0.0014, 0.1715], ["Si", 0.4986, 0.7486, 0.1715], ["Ge", 0.7514, 0.5014, 0.1715], ["Si", 0.1236, 0.1264, 0.1287], ["Si", 0.3764, 0.3736, 0.1287], ["Si", 0.1236, 0.6264, 0.1287], ["Si", 0.3764, 0.8736, 0.1287], ["Si", 0.6236, 0.1264, 0.1287], ["Si", 0.8764, 0.3736, 0.1287], ["Si", 0.6236, 0.6264, 0.1287], ["Si", 0.8764, 0.8736, 0.1287], ["Si", 0.9996, 0.0044, 0.0862], ["Si", 0.2428, 0.2616, 0.0857], ["Si", 0.9939, 0.5053, 0.0868], ["Si", 0.253, 0.7549, 0.0862], ["Si", 0.4909, 0.0094, 0.0856], ["Si", 0.7453, 0.2549, 0.0838], ["Si", 0.4907, 0.5064, 0.0866], ["Si", 0.7362, 0.7612, 0.0893], ["Ge", 0.0999, 0.369, 0.0403], ["Si", 0.3711, 0.1398, 0.0435], ["Ge", 0.1274, 0.8776, 0.042], ["Si", 0.3685, 0.6303, 0.0418], ["Ge", 0.6017, 0.3749, 0.0414], ["Si", 0.8877, 0.1395, 0.0427], ["Ge", 0.6228, 0.8921, 0.0416], ["Si", 0.871, 0.6516, 0.0507], ["Si", 0.016, 0.1895, 0.9862], ["Ge", 0.2015, 0.06, 0.0059], ["Si", 0.9872, 0.763, 0.0016], ["Ge", 0.1921, 0.5406, 0.0004], ["Si", 0.4839, 0.2492, 0.9922], ["Ge", 0.7941, 0.9802, 0.0062], ["Si", 0.5015, 0.7049, 0.9881], ["Ge", 0.7451, 0.5192, 0.011], ["N", 0.1493, 0.3974, 0.6182], ["Si", 0.6097, 0.9008, 0.9403], ["N", 0.7754, 0.2836, 0.69], ["N", 0.5028, 0.2887, 0.7147], ["N", 0.8597, 0.137, 0.6082], ["O", 0.5621, 0.6627, 0.7398], ["Si", 0.0832, 0.8962, 0.773], ["O", 0.4863, 0.2927, 0.5424], ["Si", 0.7626, 0.4445, 0.7975], ["O", 0.8428, 0.2798, 0.5301], ["N", 0.2508, 0.6057, 0.6137], ["Si", 0.422, 0.305, 0.8298], ["Si", 0.3556, 0.3433, 0.6992], ["Si", 0.8364, 0.1109, 0.8608], ["N", 0.2124, 0.8305, 0.7975], ["Si", 0.3342, 0.5659, 0.8326], ["Si", 0.7527, 0.0136, 0.7735], ["Si", 0.3455, 0.7245, 0.5992], ["Si", 0.482, 0.9615, 0.7451], ["Si", 0.1283, 0.8452, 0.5534], ["N", 0.0102, 0.1998, 0.6801], ["O", 0.0804, 0.3303, 0.7954], ["Si", 0.9732, 0.0158, 0.6125], ["N", 0.8706, 0.9636, 0.8787], ["N", 0.9147, 0.3558, 0.4566], ["O", 0.4006, 0.67, 0.5564], ["N", 0.2467, 0.4029, 0.7339], ["Si", 0.6577, 0.222, 0.8353], ["N", 0.995, 0.6027, 0.6061], ["Si", 0.3911, 0.5642, 0.9202], ["Si", 0.9665, 0.3274, 0.5072], ["N", 0.69, 0.5964, 0.8165], ["Si", 0.6421, 0.1241, 0.9292], ["Si", 0.8935, 0.9735, 0.9313], ["N", 0.0854, 0.7242, 0.5231], ["N", 0.6112, 0.205, 0.971], ["O", 0.3954, 0.0849, 0.746], ["Si", 0.6777, 0.5816, 0.7259], ["N", 0.044, 0.6378, 0.9765], ["O", 0.6347, 0.6201, 0.9737], ["N", 0.9028, 0.7191, 0.8359], ["N", 0.0005, 0.5861, 0.4688], ["N", 0.6147, 0.047, 0.7486], ["N", 0.6251, 0.5118, 0.6774], ["N", 0.1726, 0.3042, 0.9031], ["N", 0.7083, 0.175, 0.8856], ["Si", 0.9761, 0.0429, 0.7027], ["N", 0.003, 0.9637, 0.8091], ["Si", 0.2374, 0.0127, 0.5825], ["N", 0.3034, 0.4588, 0.542], ["O", 0.6452, 0.7819, 0.9133], ["Si", 0.3005, 0.4646, 0.5942], ["N", 0.7989, 0.9661, 0.5338], ["N", 0.2917, 0.5318, 0.8811], ["N", 0.0517, 0.7443, 0.7533], ["N", 0.9507, 0.2256, 0.8621], ["Si", 0.0123, 0.4487, 0.5888], ["O", 0.8988, 0.7358, 0.6754], ["N", 0.7577, 0.1141, 0.8148], ["N", 0.7813, 0.8045, 0.6031], ["O", 0.0012, 0.3079, 0.9542], ["O", 0.862, 0.6837, 0.539], ["O", 0.4737, 0.9588, 0.6388], ["Si", 0.4056, 0.0561, 0.8877], ["O", 0.376, 0.8892, 0.4217], ["O", 0.8567, 0.4699, 0.9752], ["N", 0.6811, 0.4438, 0.7498], ["N", 0.5538, 0.8498, 0.9889], ["Si", 0.4409, 0.7447, 0.7427], ["N", 0.6781, 0.3754, 0.8375], ["Si", 0.9144, 0.7353, 0.5841], ["Si", 0.9542, 0.3301, 0.8198], ["N", 0.98, 0.0102, 0.4739], ["Si", 0.8833, 0.247, 0.6498], ["Si", 0.4899, 0.5458, 0.6502], ["N", 0.03, 0.5238, 0.9009], ["O", 0.3671, 0.0769, 0.5793], ["O", 0.0627, 0.2174, 0.5164], ["N", 0.101, 0.5887, 0.6912], ["N", 0.4579, 0.8531, 0.7825], ["N", 0.3054, 0.6673, 0.7392], ["Si", 0.4975, 0.0565, 0.6025], ["Si", 0.9013, 0.8781, 0.8326], ["N", 0.4716, 0.4958, 0.4889], ["O", 0.3804, 0.7065, 0.8376], ["N", 0.7366, 0.0022, 0.95], ["O", 0.6075, 0.9924, 0.5783], ["Si", 0.9412, 0.7044, 0.496], ["N", 0.3695, 0.4924, 0.6804], ["N", 0.1632, 0.9922, 0.5349], ["O", 0.2917, 0.085, 0.9214], ["Si", 0.7862, 0.7087, 0.7968], ["N", 0.7741, 0.8689, 0.7954], ["Si", 0.5481, 0.7864, 0.4883], ["Si", 0.5363, 0.3168, 0.5888], ["Si", 0.9394, 0.5569, 0.9441], ["N", 0.3996, 0.7364, 0.4835], ["N", 0.2547, 0.8518, 0.5888], ["N", 0.5525, 0.5504, 0.8979], ["Si", 0.2532, 0.547, 0.7105], ["N", 0.9077, 0.8736, 0.9743], ["Si", 0.1443, 0.229, 0.6458], ["Si", 0.3066, 0.2353, 0.9167], ["O", 0.276, 0.2455, 0.6693], ["N", 0.5268, 0.2165, 0.8045], ["N", 0.8212, 0.6073, 0.9107], ["N", 0.9176, 0.964, 0.6608], ["N", 0.0028, 0.8721, 0.5853], ["Si", 0.3955, 0.3666, 0.5099], ["N", 0.8633, 0.0804, 0.7378], ["N", 0.128, 0.0911, 0.6156], ["O", 0.5244, 0.1939, 0.618], ["Si", 0.0275, 0.2326, 0.909], ["Si", 0.1167, 0.5788, 0.6387], ["Si", 0.8485, 0.2333, 0.7349], ["Si", 0.8149, 0.2643, 0.5788], ["Si", 0.1869, 0.6919, 0.7744], ["Si", 0.1753, 0.4658, 0.9082], ["O", 0.6738, 0.8478, 0.6735], ["Si", 0.5153, 0.1731, 0.7532], ["O", 0.291, 0.3032, 0.8083], ["N", 0.1624, 0.1071, 0.4486], ["O", 0.2378, 0.5811, 0.4821], ["N", 0.4569, 0.439, 0.6103], ["O", 0.5581, 0.9286, 0.4707], ["N", 0.819, 0.6476, 0.7441], ["N", 0.8543, 0.3133, 0.7781], ["N", 0.2675, 0.5021, 0.9519], ["Si", 0.6698, 0.6358, 0.9202], ["Si", 0.1108, 0.5687, 0.507], ["N", 0.5313, 0.0124, 0.9151], ["Si", 0.9146, 0.5852, 0.8648], ["N", 0.4522, 0.463, 0.8257], ["O", 0.3703, 0.2835, 0.9603], ["Si", 0.3672, 0.5977, 0.5118], ["O", 0.0877, 0.9793, 0.7282], ["N", 0.4553, 0.8572, 0.7071], ["Si", 0.8584, 0.936, 0.4901], ["Si", 0.592, 0.5052, 0.8457], ["N", 0.6264, 0.6765, 0.4561], ["Si", 0.9603, 0.6774, 0.7174], ["N", 0.4127, 0.2185, 0.8766], ["N", 0.2046, 0.5516, 0.802], ["O", 0.6833, 0.3256, 0.5872], ["O", 0.419, 0.6901, 0.9461], ["Si", 0.6415, 0.3714, 0.7044], ["Si", 0.526, 0.8377, 0.6614], ["Si", 0.6991, 0.8858, 0.5616], ["N", 0.8997, 0.4734, 0.8285], ["N", 0.3317, 0.2744, 0.4769], ["N", 0.4693, 0.706, 0.6368], ["N", 0.9869, 0.0992, 0.9387], ["Si", 0.1008, 0.0851, 0.4978], ["O", 0.3647, 0.9548, 0.8541], ["N", 0.9061, 0.3566, 0.611], ["Si", 0.3517, 0.8454, 0.8201], ["Si", 0.2035, 0.3985, 0.784], ["Si", 0.8119, 0.8426, 0.6543], ["N", 0.8539, 0.7995, 0.4647], ["N", 0.0301, 0.4503, 0.5351], ["O", 0.6135, 0.7919, 0.534]]}, "structure_after_r2scan": {"lattice_angstrom": [[10.99, 0.0, 0.0], [0.0, 10.99, 0.0], [0.0, 0.0, 32.033]], "sites_fractional": [["Si", 0.0455, 0.0161, 0.4237], ["Si", 0.2561, 0.2167, 0.4327], ["Si", 0.9864, 0.4707, 0.4306], ["Si", 0.3204, 0.7646, 0.4313], ["Si", 0.5093, 0.9682, 0.4205], ["Si", 0.8128, 0.2717, 0.4231], ["Si", 0.5337, 0.5416, 0.4433], ["Si", 0.7569, 0.7232, 0.4289], ["Ge", 0.1407, 0.3649, 0.3909], ["Si", 0.3934, 0.126, 0.3869], ["Ge", 0.1366, 0.8486, 0.3916], ["Si", 0.3996, 0.6143, 0.3881], ["Ge", 0.6335, 0.3796, 0.3981], ["Si", 0.8993, 0.1207, 0.3825], ["Ge", 0.6555, 0.8633, 0.3817], ["Si", 0.8765, 0.6021, 0.3856], ["Si", 0.0092, 0.2626, 0.3422], ["Ge", 0.2542, 0.9982, 0.3451], ["Si", 0.9986, 0.7424, 0.3453], ["Ge", 0.2561, 0.5017, 0.3452], ["Si", 0.5073, 0.2564, 0.3456], ["Ge", 0.7606, 0.0076, 0.3404], ["Si", 0.5062, 0.7477, 0.3425], ["Ge", 0.7452, 0.4945, 0.3422], ["Si", 0.1236, 0.1264, 0.3002], ["Si", 0.3764, 0.3736, 0.3002], ["Si", 0.1236, 0.6264, 0.3002], ["Si", 0.3764, 0.8736, 0.3002], ["Si", 0.6236, 0.1264, 0.3002], ["Si", 0.8764, 0.3736, 0.3002], ["Si", 0.6236, 0.6264, 0.3002], ["Si", 0.8764, 0.8736, 0.3002], ["Si", 0.9986, 0.0014, 0.2583], ["Si", 0.2514, 0.2486, 0.2583], ["Si", 0.9986, 0.5014, 0.2583], ["Si", 0.2514, 0.7486, 0.2583], ["Si", 0.4986, 0.0014, 0.2583], ["Si", 0.7514, 0.2486, 0.2583], ["Si", 0.4986, 0.5014, 0.2583], ["Si", 0.7514, 0.7486, 0.2583], ["Ge", 0.1236, 0.3736, 0.2154], ["Si", 0.3764, 0.1264, 0.2154], ["Ge", 0.1236, 0.8736, 0.2154], ["Si", 0.3764, 0.6264, 0.2154], ["Ge", 0.6236, 0.3736, 0.2154], ["Si", 0.8764, 0.1264, 0.2154], ["Ge", 0.6236, 0.8736, 0.2154], ["Si", 0.8764, 0.6264, 0.2154], ["Si", 0.9986, 0.2486, 0.1715], ["Ge", 0.2514, 0.0014, 0.1715], ["Si", 0.9986, 0.7486, 0.1715], ["Ge", 0.2514, 0.5014, 0.1715], ["Si", 0.4986, 0.2486, 0.1715], ["Ge", 0.7514, 0.0014, 0.1715], ["Si", 0.4986, 0.7486, 0.1715], ["Ge", 0.7514, 0.5014, 0.1715], ["Si", 0.1236, 0.1264, 0.1287], ["Si", 0.3764, 0.3736, 0.1287], ["Si", 0.1236, 0.6264, 0.1287], ["Si", 0.3764, 0.8736, 0.1287], ["Si", 0.6236, 0.1264, 0.1287], ["Si", 0.8764, 0.3736, 0.1287], ["Si", 0.6236, 0.6264, 0.1287], ["Si", 0.8764, 0.8736, 0.1287], ["Si", 0.9991, 0.0024, 0.0858], ["Si", 0.2404, 0.2621, 0.0855], ["Si", 0.9937, 0.5029, 0.0866], ["Si", 0.2526, 0.7542, 0.0859], ["Si", 0.489, 0.0078, 0.0853], ["Si", 0.7438, 0.2534, 0.0836], ["Si", 0.4918, 0.5029, 0.0866], ["Si", 0.7351, 0.7582, 0.0889], ["Ge", 0.091, 0.3614, 0.039], ["Si", 0.3645, 0.1346, 0.043], ["Ge", 0.1216, 0.8689, 0.0407], ["Si", 0.364, 0.6221, 0.0425], ["Ge", 0.5957, 0.3669, 0.0405], ["Si", 0.8795, 0.1304, 0.0417], ["Ge", 0.6142, 0.8829, 0.0413], ["Si", 0.8654, 0.6437, 0.0505], ["Si", 0.0024, 0.1758, 0.9845], ["Ge", 0.1875, 0.058, 0.009], ["Si", 0.9772, 0.7522, 0.0006], ["Ge", 0.1856, 0.5308, 0.0006], ["Si", 0.4741, 0.2416, 0.9909], ["Ge", 0.7833, 0.9695, 0.0056], ["Si", 0.4914, 0.6916, 0.9876], ["Ge", 0.7385, 0.5104, 0.0114], ["N", 0.1248, 0.3852, 0.6185], ["Si", 0.5988, 0.8868, 0.94], ["N", 0.7554, 0.2661, 0.6893], ["N", 0.4845, 0.2718, 0.7132], ["N", 0.8404, 0.1203, 0.6065], ["O", 0.5428, 0.6469, 0.7377], ["Si", 0.0658, 0.8791, 0.772], ["O", 0.4492, 0.2911, 0.5398], ["Si", 0.7445, 0.428, 0.7966], ["O", 0.8331, 0.2548, 0.528], ["N", 0.2296, 0.5933, 0.6131], ["Si", 0.4052, 0.2875, 0.8288], ["Si", 0.3372, 0.3266, 0.6985], ["Si", 0.8214, 0.0936, 0.8595], ["N", 0.1947, 0.814, 0.797], ["Si", 0.3178, 0.5488, 0.8318], ["Si", 0.7354, 0.9961, 0.7727], ["Si", 0.3262, 0.7115, 0.5995], ["Si", 0.4638, 0.9452, 0.7434], ["Si", 0.1162, 0.8285, 0.5552], ["N", 0.99, 0.1828, 0.6783], ["O", 0.0613, 0.3142, 0.793], ["Si", 0.9556, 0.0005, 0.6114], ["N", 0.8564, 0.947, 0.878], ["N", 0.9159, 0.3403, 0.4558], ["O", 0.3769, 0.6654, 0.5543], ["N", 0.2297, 0.386, 0.7332], ["Si", 0.641, 0.2041, 0.8342], ["N", 0.9736, 0.5855, 0.6069], ["Si", 0.3772, 0.5521, 0.9195], ["Si", 0.9578, 0.3106, 0.5082], ["N", 0.6722, 0.5779, 0.8147], ["Si", 0.6289, 0.1109, 0.9283], ["Si", 0.881, 0.9601, 0.9305], ["N", 0.0828, 0.6996, 0.5283], ["N", 0.599, 0.1988, 0.9682], ["O", 0.3777, 0.0687, 0.7441], ["Si", 0.6591, 0.5655, 0.7247], ["N", 0.0324, 0.628, 0.9745], ["O", 0.6215, 0.6051, 0.9728], ["N", 0.8855, 0.701, 0.8348], ["N", 0.0144, 0.5635, 0.4713], ["N", 0.5969, 0.0295, 0.7476], ["N", 0.6042, 0.494, 0.6758], ["N", 0.1601, 0.2896, 0.9024], ["N", 0.693, 0.1579, 0.884], ["Si", 0.9578, 0.0267, 0.702], ["N", 0.9841, 0.9459, 0.8077], ["Si", 0.2225, 0.9997, 0.583], ["N", 0.2577, 0.4528, 0.5391], ["O", 0.6331, 0.7674, 0.9129], ["Si", 0.2729, 0.4529, 0.5925], ["N", 0.7926, 0.9505, 0.5315], ["N", 0.2767, 0.5193, 0.8806], ["N", 0.0351, 0.7278, 0.7523], ["N", 0.9357, 0.2096, 0.8609], ["Si", 0.9847, 0.4332, 0.589], ["O", 0.8836, 0.7205, 0.6744], ["N", 0.7408, 0.0962, 0.8137], ["N", 0.7671, 0.792, 0.6016], ["O", 0.9866, 0.2938, 0.9524], ["O", 0.8546, 0.6654, 0.5384], ["O", 0.4683, 0.945, 0.6367], ["Si", 0.3914, 0.0387, 0.8878], ["O", 0.3821, 0.8929, 0.4161], ["O", 0.8456, 0.4575, 0.9748], ["N", 0.6645, 0.4281, 0.7483], ["N", 0.5459, 0.8357, 0.9885], ["Si", 0.4215, 0.7291, 0.7411], ["N", 0.6601, 0.3583, 0.8364], ["Si", 0.9008, 0.7187, 0.5839], ["Si", 0.9365, 0.3133, 0.8185], ["N", 0.9743, 0.0004, 0.4722], ["Si", 0.8607, 0.2291, 0.6487], ["Si", 0.4691, 0.5297, 0.6485], ["N", 0.0158, 0.5078, 0.9002], ["O", 0.3537, 0.0602, 0.5777], ["O", 0.0588, 0.2041, 0.5163], ["N", 0.0819, 0.5701, 0.6911], ["N", 0.4374, 0.8376, 0.7806], ["N", 0.2864, 0.6514, 0.7378], ["Si", 0.4857, 0.044, 0.6004], ["Si", 0.8841, 0.8602, 0.8319], ["N", 0.4615, 0.5029, 0.4901], ["O", 0.3643, 0.6894, 0.8356], ["N", 0.7251, 0.9904, 0.949], ["O", 0.5975, 0.9865, 0.5748], ["Si", 0.9477, 0.6776, 0.4984], ["N", 0.3498, 0.4748, 0.6786], ["N", 0.151, 0.9753, 0.5349], ["O", 0.2786, 0.0696, 0.9216], ["Si", 0.7689, 0.6909, 0.7957], ["N", 0.7573, 0.8509, 0.7944], ["Si", 0.5498, 0.7895, 0.4848], ["Si", 0.5128, 0.3067, 0.5847], ["Si", 0.9273, 0.5447, 0.9436], ["N", 0.3993, 0.7508, 0.4791], ["N", 0.2395, 0.8406, 0.5909], ["N", 0.5366, 0.5375, 0.8969], ["Si", 0.2352, 0.5296, 0.7097], ["N", 0.8956, 0.8623, 0.9737], ["Si", 0.124, 0.214, 0.6456], ["Si", 0.2939, 0.2198, 0.9159], ["O", 0.2567, 0.2294, 0.6685], ["N", 0.5102, 0.2001, 0.803], ["N", 0.8071, 0.5912, 0.9099], ["N", 0.8997, 0.9492, 0.6597], ["N", 0.988, 0.8568, 0.5851], ["Si", 0.3707, 0.3765, 0.507], ["N", 0.8443, 0.0636, 0.7366], ["N", 0.1108, 0.0787, 0.6143], ["O", 0.5057, 0.1843, 0.6145], ["Si", 0.0146, 0.2176, 0.9074], ["Si", 0.0968, 0.5585, 0.6386], ["Si", 0.8296, 0.2163, 0.7341], ["Si", 0.7942, 0.2459, 0.5763], ["Si", 0.1696, 0.6752, 0.7739], ["Si", 0.1622, 0.4514, 0.9081], ["O", 0.6584, 0.8274, 0.6724], ["Si", 0.4979, 0.1562, 0.752], ["O", 0.2736, 0.2858, 0.8075], ["N", 0.1601, 0.099, 0.4487], ["O", 0.2382, 0.5917, 0.4805], ["N", 0.4325, 0.4294, 0.6061], ["O", 0.5641, 0.9304, 0.4674], ["N", 0.8011, 0.6317, 0.7426], ["N", 0.8346, 0.296, 0.7773], ["N", 0.2552, 0.4907, 0.9515], ["Si", 0.6556, 0.6207, 0.9196], ["Si", 0.1281, 0.5405, 0.5126], ["N", 0.5184, 0.9972, 0.9149], ["Si", 0.8995, 0.5674, 0.8642], ["N", 0.4351, 0.4453, 0.8248], ["O", 0.3601, 0.2719, 0.9583], ["Si", 0.3653, 0.6202, 0.5061], ["O", 0.0692, 0.9622, 0.7271], ["N", 0.4377, 0.8416, 0.7051], ["Si", 0.8621, 0.9152, 0.4901], ["Si", 0.575, 0.488, 0.845], ["N", 0.6241, 0.6738, 0.454], ["Si", 0.9443, 0.6597, 0.7164], ["N", 0.3969, 0.1998, 0.8751], ["N", 0.1886, 0.5341, 0.8011], ["O", 0.6599, 0.3083, 0.5786], ["O", 0.407, 0.6775, 0.9457], ["Si", 0.6222, 0.3551, 0.7035], ["Si", 0.5111, 0.8214, 0.6601], ["Si", 0.6906, 0.8766, 0.5604], ["N", 0.8823, 0.4565, 0.8275], ["N", 0.3167, 0.2962, 0.4693], ["N", 0.4515, 0.6904, 0.6353], ["N", 0.9773, 0.0842, 0.937], ["Si", 0.0947, 0.0721, 0.4975], ["O", 0.3505, 0.9366, 0.8541], ["N", 0.8778, 0.3406, 0.6102], ["Si", 0.3347, 0.8288, 0.8194], ["Si", 0.1862, 0.3811, 0.7833], ["Si", 0.7966, 0.8268, 0.6534], ["N", 0.8646, 0.7771, 0.4657], ["N", 0.0094, 0.4329, 0.5365], ["O", 0.6039, 0.7858, 0.5318]]}, "definitions": "The barrier for holes is the channel's valence edge less the insulator's, and that for electrons is the insulator's conduction edge less the channel's. By our own rule, the glass's valence edge passes over one filled level for every 20 anions, which in oxides usually puts it 0.2 to 0.7 eV under the highest, and with nitrogen can put it further. Its conduction edge passes over up to as many empty levels that are spread over fewer than ten atoms.", "notes_on_the_results": {"why_null": "Most of this design's stacks have no gap, so charge can cross their interfaces and pin the line-up. The mean barriers are left null, as are those of each stack with no gap."}, "run_times": ["r²SCAN and HSE06 on the channel's crystal in our DFT code (8 atoms): 120 s on 16 vCPUs (Intel Xeon).", "melt, quench and vibrations of the glass with PET-MAD, 6 runs (129 atoms): 2,822 to 3,154 s each on 4 vCPUs (AMD EPYC).", "r²SCAN relaxation of the glass in our DFT code, 5 runs (129 atoms): 83 to 142 s each on 16 vCPUs (AMD EPYC, Intel Xeon).", "levels of the glass in our DFT code, once with HSE06 and twice with dielectric-dependent PBE0, 5 runs (129 atoms): 141 to 441 s each on 16 vCPUs (AMD EPYC, Intel Xeon).", "r²SCAN relaxation of the glass in our DFT code, with no result: 363 s on 16 vCPUs (Intel Xeon).", "melt and quench of the insulator on the channel with PET-MAD, 10 runs (249 atoms): 1,221 to 1,538 s each on 16 vCPUs (AMD EPYC).", "r²SCAN relaxation of the stack in our DFT code, 10 runs (249 atoms): 135 to 434 s each on 16 vCPUs (AMD EPYC, Intel Xeon)."]}